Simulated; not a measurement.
{"formula": "Li4MgPt2Al", "space_group": "P-4m2", "property": "orbital make-up of the electronic states", "method": {"name": "r²SCAN, with Löwdin's projections of the states", "program": "our DFT code", "known_error": "In our tests on 61 crystals, our DFT code and VASP agreed within 0.05 eV on a centre and 1 point on a share nine times in ten, but another choice of orbitals often changes a share by 10 to 60% of itself, and typically moves a centre by 0.1 eV, or by 0.3 for an early metal's d and 0.7 for a metal's p."}, "notes": ["Our DFT code projects the states on free atoms' orbitals, made orthogonal by Löwdin's method, and our own script averages over energy, so counts and shares are approximate.", "A shell's centre is the mean energy of the middle 80% of its filled states, over all its element's atoms, and its marks are the means around their 10% and 90% points. Its count includes its share of the bonds, so a formally empty shell has one too.", "Energies are from the Fermi level, and states are counted down to −12 eV, or −17 for Al 3p. A shell may have gaps between its marks, so its centre is a mean and needn't be a level. Weight in a distant band can pull a mark far out, and the centre too.", "Densities of states are of both spins, and are converged to about 5%, except beside narrow peaks and in dips. Those at the Fermi level are averaged over about 0.1 eV, so beside a steep edge they take in its tail.", "These states are calculated without spin–orbit coupling, which would split Pt 5d."], "caution": "Some of these results are doubtful; see the notes after them.", "values": {"filled_shells": {"Pt 5d": {"electrons_per_atom": 9.4, "centre_eV": -3.33, "lower_mark_eV": -4.1, "upper_mark_eV": -2.5}, "Al 3p": {"electrons_per_atom": 2.6, "centre_eV": -3.04, "lower_mark_eV": -5.4, "upper_mark_eV": -0.4}}, "states_at_the_fermi_level_per_eV_per_atom": 0.29, "mean_states_per_eV_per_atom_in_ranges_from_the_fermi_level": {"−1.5 to 0 eV": 0.25, "−0.3 to 0 eV": 0.27, "0 to 0.3 eV": 0.33, "0 to 1.5 eV": 0.3}, "shares_at_the_fermi_level_percent": {"Al 3p": 29, "Pt 5d": 15, "the rest": 56}, "states_at_the_fermi_level_per_eV_per_atom_of_its_element": {"Pt 5d": 0.17, "Al 3p": 0.68}}, "structure": {"cell": {"a": 4.305, "c": 6.212}, "sites": [["Li", "1a", 0, 0, 0], ["Li", "1c", 0.5, 0.5, 0.5], ["Li", "2g", 0, 0.5, 0.2604], ["Mg", "1b", 0.5, 0.5, 0], ["Pt", "2g", 0, 0.5, 0.7276], ["Al", "1d", 0, 0, 0.5]], "relaxed_in": "r²SCAN", "starting_structure": "a calculated one from the Open Quantum Materials Database"}, "ground_state": {"method": "r²SCAN", "program": "our DFT code", "energy_above_hull_meV_per_atom": 1, "magnetic_order": "none"}, "notes_on_the_results": {"notes": ["Within 1.5 eV of the Fermi level the density of states, per eV and atom and averaged over about 0.1 eV, is highest (0.35) at +0.35 eV. Within 1.5 eV of the Fermi level it is lowest (0.20) at −1.25 eV.", "The rest of the states lies in shells that aren't named, such as most elements' outer s, or in no orbital, as between the atoms. At the Fermi level it is so large that the named shells are a poor description. Most metals' empty p shells aren't projected on, so their neighbours' counts and shares take in part of that weight."]}, "run_times": {"this_property": ["Our DFT code, r²SCAN single point with density of states (8 atoms, 384 k-points, 2,475-point k-mesh for the density of states): 56 s on 4 vCPUs (Intel Xeon)."]}}